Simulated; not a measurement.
{"formula": "Gd2SeCl4", "space_group": "C2/c", "property": "refractive index and optical absorption", "method": {"name": "r²SCAN by independent particles, moved to HSE06's gap, without excitons, local fields, phonons or spin–orbit coupling", "program": "dft", "known_error": "We have no test on magnets, and in our tests on 54 other crystals with direct gaps over 1.2 eV, it missed the refractive index measured below the gap by 3% on average."}, "notes": ["In a magnet one shift for all transitions is crude, and those within an ion's own shell, which colour many such crystals, are missing. r²SCAN misplaces the f levels of Gd, so the transitions from or to them are unreliable.", "The onsets share the error of HSE06's gap. In our tests on 150 semiconductors to which it gave 1 to 4 eV, HSE06 missed the measured gap by 0.3 eV on average, and was up to about 1 eV too narrow in ionic ones.", "The remaining notes are on the crystal's structure and ground state.", "The gap of a halide in r²SCAN is typically 25 to 35% too narrow, by our tests.", "r²SCAN can choose the wrong magnetic order, or give one to a crystal that really has none."], "caution": "The crystal's structure or ground state is in some doubt; see the notes after the results.", "structure": {"cell": {"a": 15.639, "b": 6.415, "c": 7.042, "beta": 97.63}, "sites": [["Gd", "8f", 0.1129, 0.2095, 0.0824], ["Se", "4e", 0, 0.9298, 0.25], ["Cl", "8f", 0.092, 0.4082, 0.4155], ["Cl", "8f", 0.2198, 0.0772, 0.8235]], "relaxed_in": "r²SCAN", "starting_structure": "a calculated one from the Open Quantum Materials Database"}, "values": {"refractive_index_at_long_wavelengths": 2.03, "electronic_permittivity": 4.12, "refractive_index_at_589_nm": 2.08, "refractive_index_at_589_nm_by_polarisation": {"along b": 2.05, "at 6° from a": 2.07, "nearly perpendicular to the ab plane": 2.13}, "birefringence_at_long_wavelengths": 0.073, "birefringence_at_589_nm": 0.085, "abbe_number": 27, "onset_of_direct_absorption_at_1_per_μm_eV": 4.05, "onset_above_band_gap_eV": 0.04, "onset_of_direct_absorption_at_10_per_μm_eV": 4.43, "direct_absorption_at_589_nm_per_μm": 0, "efficiency_of_an_ideal_solar_cell_0.5_μm_thick_by_direct_absorption_percent": 0.0}, "ground_state": {"method": "r²SCAN", "program": "dft", "energy_above_hull_meV_per_atom": 7, "magnetic_order": "antiferromagnetic", "kind_of_order_is_decided_in_this_method": false}, "notes_on_the_results": {"notes": ["Every transition is moved up by 1.57 eV, which makes the least direct gap 4.03 eV, as in HSE06. The band gap in HSE06 is 4.00 eV, and without phonons nothing is absorbed between the two.", "The transition across r²SCAN's least direct gap, at Γ, is weak: its Kane energy 2|p|²/m is 0.09 eV, as a mean over polarisations. That is summed over the 6 transitions within about 0.03 eV of the lowest. The first transition at that point whose mean Kane energy is 1 eV or more lies 2.33 eV higher.", "The polarisations' onsets lie close together: their spread, from where one reaches 1 per μm to where all do, is 0.08 eV.", "Up to 11 eV, the mean ε₂, smoothed by 0.1 eV, has peaks of 1.2 at 4.9 eV and 6.1 at 8.1 eV.", "The remaining notes are on the crystal's structure and ground state.", "The magnetic order is undecided, since the lowest states are too close to rank with confidence."]}, "run_times": {"this_property": ["HSE06 single point with band energies (14 atoms, 30 k-points, bands at 4 k-points, spin-polarised): 1.8 min on 16 vCPUs (Intel Xeon).", "r²SCAN single point with independent-particle optics (14 atoms, 120 k-points, 60-point k-mesh for the optics, 192 bands, k·p interpolation between the k-points, spin-polarised): 2.7 min on 16 vCPUs (Intel Xeon).", "r²SCAN single point with independent-particle optics (14 atoms, 120 k-points, 1 k-point for the optics, 73 empty bands, spin-polarised): 1.9 min on 16 vCPUs (Intel Xeon).", "Together these used 1.7 vCPU-hours."]}}